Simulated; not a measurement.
{"formula": "Y2CuS4", "space_group": "P2_1/c", "property": "electric field gradients and quadrupole couplings", "method": {"name": "r²SCAN", "program": "dft", "known_error": "In our tests on 74 crystals, 83 quadrupole couplings of various elements lay typically 10% from the measured ones, and within 25% four times in five, though small ones can be far off."}, "notes": ["The gradients are for atoms at rest. Vzz is the tensor's principal value of largest size. A coupling is the size of eQVzz/h, for the isotope's tabulated quadrupole moment Q (Stone, IAEA, INDC(NDS)-0833, 2021). A site's number counts its element's sites in the structure's order.", "The remaining notes are on the crystal's structure and ground state.", "r²SCAN puts Cu's and Ag's filled d levels too high, so such a compound's gap is typically 0.6 to 1.1 eV too narrow, and can close."], "caution": "Some of these results are doubtful; see the notes after them.", "structure": {"cell": {"a": 7.491, "b": 7.119, "c": 10.806, "beta": 105.92}, "sites": [["Y", "4e", 0.043, 0.1312, 0.3271], ["Y", "4e", 0.4335, 0.1891, 0.133], ["Cu", "4e", 0.2104, 0.6636, 0.5021], ["S", "4e", 0.0623, 0.2025, 0.5933], ["S", "4e", 0.2578, 0.6122, 0.7147], ["S", "4e", 0.2921, 0.0654, 0.8819], ["S", "4e", 0.3775, 0.5381, 0.0244]], "relaxed_in": "r²SCAN", "starting_structure": "a guess, made by putting other elements into another crystal's structure, and relaxing or resizing it with learned potentials"}, "values": {"sites": {"Y1": {"Vzz_1e21_V_per_m2": -5.89, "asymmetry": 0.86}, "Y2": {"Vzz_1e21_V_per_m2": 7.6, "asymmetry": 0.21}, "Cu": {"Vzz_1e21_V_per_m2": 4.41, "asymmetry": 0.83, "Vzz_axis": "towards a neighbouring S", "isotope": "63Cu", "quadrupole_coupling_size_MHz": 23.5, "highest_NQR_line_MHz": 13.0}, "S1": {"Vzz_1e21_V_per_m2": -2.91, "asymmetry": 0.66, "isotope": "33S", "quadrupole_coupling_size_MHz": 4.88, "highest_NQR_line_MHz": 2.61}, "S2": {"Vzz_1e21_V_per_m2": 2.01, "asymmetry": 0.97, "isotope": "33S", "quadrupole_coupling_size_MHz": 3.37, "highest_NQR_line_MHz": 1.93}, "S3": {"Vzz_1e21_V_per_m2": 3.56, "asymmetry": 0.17, "isotope": "33S", "quadrupole_coupling_size_MHz": 5.97, "highest_NQR_line_MHz": 3.0}, "S4": {"Vzz_1e21_V_per_m2": 23.2, "asymmetry": 0.26, "isotope": "33S", "quadrupole_coupling_size_MHz": 38.9, "highest_NQR_line_MHz": 19.7}}}, "ground_state": {"method": "r²SCAN", "program": "dft", "energy_above_hull_meV_per_atom": 60, "magnetic_order": "none"}, "notes_on_the_results": {"notes": ["By Löwdin's projections, Cu's d orbitals hold 9.75 electrons, and dxy + dx²−y² − (dxz + dyz)/2 − dz² is −0.03, with z along the axis of Vzz. These counts move charge from anions to cations, so they compare only between sites with like neighbours, and to about 0.03 electron. A positive imbalance makes Vzz more positive, but uneven p orbitals, which aren't counted, often outweigh it.", "Where the asymmetry is near 1, Vzz's sign and axis say little.", "The remaining notes are on the crystal's structure and ground state.", "The crystal's relaxation moved far from the starting structure."]}, "run_times": {"this_property": ["r²SCAN single point with electric field gradients (28 atoms, 72 k-points): 16 s on 16 vCPUs (AMD EPYC).", "r²SCAN single point (28 atoms, 72 k-points): 21 s on 16 vCPUs (AMD EPYC).", "Together these used 9.9 vCPU-minutes."]}}